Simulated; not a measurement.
{"formula": "BaSrCaSeO6", "space_group": "F-43m", "property": "spin–orbit splittings at the band edges", "method": {"name": "r²SCAN with spin–orbit coupling", "program": "dft", "known_error": "In our tests on 11 semiconductors with no atom heavier than tellurium, r²SCAN's split-off energies were typically 5% under the measured ones (in Carrier and Wei, arXiv:cond-mat/0403409), while its gaps are usually too narrow, and its spin splittings have had only one test against measurement (Sakano et al., arXiv:1205.3005)."}, "notes": ["The bands, and so the gap, were made self-consistent with spin–orbit coupling, with no atom moved.", "The remaining notes are on the crystal's structure and ground state.", "The gap in r²SCAN is typically 20 to 30% too narrow, by our tests."], "caution": "The crystal's structure or ground state is in some doubt; see the notes after the results.", "values": {"r²SCAN_gap_without_the_coupling_eV": 3.28, "r²SCAN_gap_with_the_coupling_eV": 3.27, "valence_top_at": "Γ", "conduction_bottom_at": "Γ", "valence_split_off_energy_eV": 0.019, "valence_spin_splitting_meV": 0, "conduction_spin_splitting_meV": 0, "conduction_spin_splitting_coefficient_α_eV_Å": "under 0.05"}, "structure": {"cell": {"a": 8.111}, "sites": [["Ba", "4a", 0, 0, 0], ["Sr", "4b", 0.5, 0.5, 0.5], ["Ca", "4c", 0.25, 0.25, 0.25], ["Se", "4d", 0.75, 0.75, 0.75], ["O", "24g", 0.5273, 0.25, 0.25]], "relaxed_in": "r²SCAN", "starting_structure": "a calculated one from the Materials Project"}, "ground_state": {"method": "r²SCAN", "program": "dft", "energy_above_hull_meV_per_atom": 10, "magnetic_order": "none"}, "notes_on_the_results": {"notes": ["Without the coupling, the valence edge at Γ is a threefold level. With it, the edge there is fourfold, counting spins, and a twofold level lies 19 meV lower, which is the split-off energy.", "Without the coupling, the conduction edge isn't a threefold level that lies clear of the other bands, so it gets no split-off energy.", "Spins at the valence edge: the band's two branches lie within 1 meV of each other. At Γ the level is fourfold, or nearly, so no one linear coefficient describes it.", "Spins at the conduction edge: the band's two branches lie within 1 meV of each other. Near Γ they have no splitting that is linear in k, or one with a coefficient under 0.05 eV Å.", "The remaining notes are on the crystal's structure and ground state.", "Learned potentials relaxed some other structures of this formula and put them higher, and DFT didn't calculate them, so one may still be lower."]}, "run_times": {"this_property": ["r²SCAN+SOC single point with band energies (10 atoms, 4×4×4 k-mesh, with a search for the band edges over many further k-points): 15 s on 16 vCPUs (AMD EPYC)."]}}